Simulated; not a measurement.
{"formula": "CsV3O(PO4)(P2O7)2", "space_group": "Cm", "property": "band gap", "method": {"name": "HSE06, without phonons or spin–orbit coupling", "program": "dft", "known_error": "In our tests on seven magnetic oxides of Ti or V, HSE06's gap was 0.9 to 2.2 eV wider than the measured one."}, "notes": ["The least direct gap is taken within one spin.", "HSE06's band edges were sought on its k-mesh, at points where the ground state's bands lie at or near their edges, and where its own levels pointed to a narrower gap. So a place that symmetry doesn't fix is usually taken from those bands, and is only rough.", "HSE06 can hold up moments and open a false gap in a compound that is really a metal, as many with one d electron or a mixed valence are.", "Coordinates of k are in the reciprocal axes of the conventional cell.", "The remaining notes are on the crystal's structure and ground state.", "r²SCAN+U can choose the wrong magnetic order, or give one to a crystal that really has none.", "A U can give moments to a compound with one d electron that really has none, as it does the metal SrVO₃, and VO₂, whose ions really pair."], "values": {"band_gap_eV": 2.37, "gap_type": "indirect", "valence_top_at": "near k = (0.6, 0, −0.01)", "conduction_bottom_at": "zone-boundary point k = (0, 0, 0.5)", "least_direct_gap_eV": 2.58, "least_direct_gap_at": "Γ", "sizes_of_the_largest_moments_within_atomic_spheres_μB": {"V": 0.81}}, "structure": {"cell": {"a": 9.317, "b": 14.003, "c": 6.266, "beta": 105.43}, "sites": [["Cs", "2a", -0.0017, 0, 0.0029], ["V", "2a", 0.3333, 0, 0.6806], ["V", "4b", 0.2282, 0.376, 0.346], ["P", "2a", 0.4269, 0, 0.2213], ["P", "4b", 0.0953, 0.1845, 0.524], ["P", "4b", 0.1336, 0.3544, 0.7978], ["O", "2a", 0.3216, 0, 0.3743], ["O", "2a", 0.3257, 0, 0.9823], ["O", "2a", 0.7722, 0, 0.3402], ["O", "4b", 0.0211, 0.4096, 0.2629], ["O", "4b", 0.095, 0.2449, 0.7407], ["O", "4b", 0.1721, 0.2434, 0.3825], ["O", "4b", 0.1758, 0.0939, 0.6164], ["O", "4b", 0.2209, 0.3568, 0.0379], ["O", "4b", 0.2366, 0.3883, 0.6611], ["O", "4b", 0.436, 0.337, 0.4035], ["O", "4b", 0.4842, 0.0961, 0.7484]], "relaxed_in": "r²SCAN+U (U = 1 eV on V)", "starting_structure": "a guess, made by putting other elements into another crystal's structure, and relaxing or resizing it with learned potentials"}, "ground_state": {"method": "r²SCAN+U", "program": "dft", "energy_above_hull_meV_per_atom": 0, "band_gap_eV": 0.8, "magnetic_order": "ferromagnetic"}, "notes_on_the_results": {"notes": ["Both edges belong to the majority spin."]}, "run_times": {"this_property": ["HSE06 single point with band energies (28 atoms, 24 k-points, bands at 6 k-points, spin-polarised): 3.5 min on 16 vCPUs (AMD EPYC)."]}}